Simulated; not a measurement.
{"formula": "TiVO4", "space_group": "Pm", "property": "magnetic ground state among collinear orders", "method": {"name": "r²SCAN+U (U = 1.4 eV on Ti and 1 eV on V)", "program": "dft", "known_error": "On oxides and halides with a U in our tests, it told rightly whether a magnet has a net moment or is an antiferromagnet in 158 of 184, missed measured ordered moments by 0.3 μB on average, and gave an order to 10 of 11 that really have none. Its competing phases and elements may have used one too. Put on one zero, their energies agreed within 0.13 meV per atom in nine of ten, but about one magnetic run in fifty ended in another state."}, "notes": ["The moments are spins alone, and a site's is that within a sphere whose radius is about 0.4 of its atom's shortest bond.", "A label such as V1 counts that element's sites, in the structure's order.", "A U can give moments to a compound with one d electron that really has none, as it does the metal SrVO₃, and VO₂, whose ions really pair."], "caution": "Some of these results are doubtful; see the notes after them.", "structure": {"cell": {"a": 3.694, "b": 3.829, "c": 19.156, "beta": 90.35}, "sites": [["Ti", "1a", 0, 0, 0], ["Ti", "1a", 0.0137, 0, 0.5], ["Ti", "1b", 0.484, 0.5, 0.25], ["Ti", "1b", 0.5078, 0.5, 0.75], ["V", "1a", 0.4507, 0, 0.8685], ["V", "1a", 0.5468, 0, 0.3685], ["V", "1b", 0.9428, 0.5, 0.1185], ["V", "1b", 0.9585, 0.5, 0.6185], ["O", "1a", 0.0041, 0, 0.3884], ["O", "1a", 0.0071, 0, 0.5994], ["O", "1a", 0.4975, 0, 0.7694], ["O", "1a", 0.4945, 0, 0.9737], ["O", "1a", 0.4953, 0, 0.2694], ["O", "1a", 0.5085, 0, 0.4737], ["O", "1a", 0.9944, 0, 0.8885], ["O", "1a", 0.9909, 0, 0.0994], ["O", "1b", 0.4866, 0.5, 0.1385], ["O", "1b", 0.4968, 0.5, 0.3494], ["O", "1b", 0.5022, 0.5, 0.6385], ["O", "1b", 0.4987, 0.5, 0.8494], ["O", "1b", 0.9896, 0.5, 0.0194], ["O", "1b", 0.9876, 0.5, 0.2237], ["O", "1b", 1.0034, 0.5, 0.5194], ["O", "1b", 1.0023, 0.5, 0.7237]], "relaxed_in": "r²SCAN+U (U = 1.4 eV on Ti and 1 eV on V)", "starting_structure": "a calculated one from the Alexandria database"}, "values": {"magnetic_order": "ferromagnetic", "kind_of_order_is_decided_in_this_method": false, "net_moment_μB_per_formula_unit": 1.0, "magnetisation_T": 0.17, "site_moments_μB": {"V1": 0.76, "V2": 0.75, "V3": 0.76, "V4": 0.75, "O1": -0.07, "O7": -0.07, "O9": -0.07, "O11": -0.07}, "list_of_orders": [{"order": "parallel spins", "energy_meV_per_magnetic_atom": 0}, {"order": "spins opposed in none of the V1–V1 pairs at 3.69 Å, none of the V2–V2 pairs at 3.69 Å, none of the V3–V3 pairs at 3.69 Å, all of the V2–V3 pairs at 5.37 Å, none of the V2–V4 pairs at 5.37 Å, none of the V1–V3 pairs at 5.46 Å and none of the V1–V4 pairs at 5.46 Å", "energy_meV_per_magnetic_atom": 0.4}, {"order": "spins opposed in none of the V1–V1 pairs at 3.69 Å, none of the V2–V2 pairs at 3.69 Å, none of the V3–V3 pairs at 3.69 Å, none of the V2–V3 pairs at 5.37 Å, all of the V2–V4 pairs at 5.37 Å, none of the V1–V3 pairs at 5.46 Å and none of the V1–V4 pairs at 5.46 Å", "energy_meV_per_magnetic_atom": 0.4}, {"order": "spins opposed in all of the V1–V1 pairs at 3.69 Å, all of the V2–V2 pairs at 3.69 Å, all of the V3–V3 pairs at 3.69 Å, half of the V2–V3 pairs at 5.37 Å, half of the V2–V4 pairs at 5.37 Å, half of the V1–V3 pairs at 5.46 Å and half of the V1–V4 pairs at 5.46 Å", "energy_meV_per_magnetic_atom": 8.2}]}, "ground_state": {"method": "r²SCAN+U", "program": "dft", "energy_above_hull_meV_per_atom": 28}, "notes_on_the_results": {"notes": ["By their coarse meshes of k-points, the list's energies can be several meV off.", "Another structure of this formula, one from Alexandria in space group C2/m, lies 23 meV per atom below the crystal.", "The magnetic order is undecided, since the lowest states are too close to rank with confidence. One of them has opposed spins and no net moment, and the values are for another. The pairs that O bridges at over 140° are V–O–V at 3.69 Å (156°) and 3.83 Å (156°).", "This is the lowest state found from 36 collinear starts. The list's distances and energies, per V, are from rougher runs with fewer k-points, on the structure relaxed from parallel spins. With the full k-points, and relaxed only where that promised a gain, the best other state of short period (spins opposed in none of the V1–V1 pairs at 3.69 Å, none of V2–V2 at 3.69 Å, none of V3–V3 at 3.69 Å, all of V2–V3 at 5.37 Å, all of V2–V4 at 5.37 Å, none of V1–V3 at 5.46 Å and none of V1–V4 at 5.46 Å) lies 0.8 meV per V higher. An order that turns over less often, as with two layers up and two down, lies closer to parallel spins, at +0.4 meV per V with the full k-points, but isn't counted as the best other state. At least one more order whose period is longer than the shortest in its direction lies closer too, and isn't counted either. In the rougher runs, an opposed order at +3.7 meV per V has a gap in r²SCAN+U that is 0.15 eV wider than parallel spins'. The list leaves out further states, from +0.5 up.", "The electrons with a U may settle in several states, and this is the lowest that a search found in this cell."]}}